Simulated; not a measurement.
{"formula": "Pd4Sb", "space_group": "I4/m", "property": "surface energy and work function", "of": {"face": "(1 0 1)", "termination": "Pd, with Pd at 0.68 Å and Sb at 1.37 Å beneath it as cut"}, "method": {"name": "r²SCAN on a slab", "program": "dft", "known_error": "In our r²SCAN tests, work functions were 0.2 eV too low on average and up to 0.7 (37 faces of 16 crystals), and five elements' mean surface energies within 21% of measurement; compounds' are untested."}, "notes": ["The surface stress is rough: in our test on one face of a metal, it went from 0.8 to 1.9 N/m with the mesh and the thickness.", "The cut breaks 39.2 Pd–Pd (2.76 to 2.86 Å) and 17.4 Pd–Sb (2.88 Å) bonds per nm², for the two new faces together.", "The slab is bare and stoichiometric. A learned potential (PET-OMat) chose its cut and starting positions, from which r²SCAN relaxed it. A reconstruction may have been missed, and no other thickness was tried.", "The values leave out spin–orbit coupling."], "structure": {"cell": {"a": 6.165, "c": 4.192}, "sites": [["Pd", "8h", 0.1972, 0.394, 0], ["Sb", "2a", 0, 0, 0]], "relaxed_in": "r²SCAN", "starting_structure": "a calculated one, made by putting other elements into a structure from the Materials Project or the Crystallography Open Database and relaxing it with the learned potential PET-OMat", "slab": {"atoms": 25, "thickness_A": 17.3, "surface_cell": {"a": 4.84, "b": 4.84, "gamma": 79.2}}}, "values": {"surface_energy_J_per_m2": 1.41, "work_function_eV": 4.56, "tensile_surface_stress_averaged_over_directions_N_per_m": 1.6, "outer_atoms_move_out_from_slab_middle_A": {"Pd": -0.19}}, "ground_state": {"method": "r²SCAN", "program": "dft", "energy_above_hull_meV_per_atom": 15, "magnetic_order": "none"}, "notes_on_the_results": {"notes": ["The remaining notes are on the crystal's structure and ground state.", "Another structure of this formula, one built by analogy with a form of LiPd₃Sb, in space group P-1, lies 8 meV per atom below the crystal."]}, "run_times": {"this_property": ["The learned potential PET-OMat, first guess at the structure, which DFT may not use (5 atoms): 7 s on 4 vCPUs (Intel Xeon).", "The learned potential PET-OMat, screening and relaxations of candidate slabs, 3 runs (at most 112 atoms): from 46 s (1 face) to 2.7 min (15 faces) on 16 vCPUs (AMD EPYC), summing to 4.3 min.", "r²SCAN relaxation in a fixed cell, 4 runs (cell with vacuum, 4 steps): from 44 s (20 atoms, 81 k-points) to 95 s (25 atoms, 64 k-points) on 16 vCPUs (Intel Xeon), summing to 5.3 min.", "r²SCAN single point, 5 runs: from 29 s (20 atoms, 169 k-points, cell with vacuum) to 1.9 min (25 atoms, 144 k-points, cell with vacuum) on 16 vCPUs, summing to 7.0 min.", "r²SCAN single point, 3 runs (5 atoms): from 78 s (2,535 k-points) to 84 s (2,784 k-points) on 4 vCPUs (Intel Xeon), summing to 4.0 min.", "Together these used 4.7 vCPU-hours.", "These runs were for 4 cuts of its faces together."]}}